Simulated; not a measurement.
{"formula": "Ba3Fe2PtO9", "space_group": "C2/m", "property": "surface energy and work function", "of": {"face": "(0 0 1)", "terminations": ["Ba3O3, with Fe2PtO6 at 2.01 Å beneath it as cut", "Fe2PtO6, with Ba3O3 at 2.00 Å beneath it as cut"]}, "method": {"name": "r²SCAN on a slab", "program": "dft"}, "notes": ["The cut breaks 25.3 Ba–O (2.82 to 2.85 Å), 4.2 Fe–O (1.97 to 2.06 Å) and 2.1 Pt–O (2.02 Å) bonds per nm², for the two new faces together.", "The slab's two sides differ, so its energy and stress are their means, and any pair of numbers is in the order of the terminations.", "The slab is bare and stoichiometric. A learned potential (PET-OMat) chose its cut and starting positions, from which r²SCAN relaxed it, with its middle held.", "The values leave out spin–orbit coupling.", "The remaining notes are on the crystal's structure and ground state.", "Without a U, r²SCAN can turn an insulating oxide or halide with moments into a metal.", "r²SCAN can give a metal moments that are too large, or that the real one lacks, and can choose the wrong order."], "caution": "Some of these results are doubtful; see the notes after them.", "values": {"mean_surface_energy_J_per_m2": null, "work_function_eV": null}, "structure": {"cell": {"a": 16.879, "b": 5.619, "c": 9.789, "beta": 124.99}, "sites": [["Ba", "2a", 0, 0, 0], ["Ba", "2d", 0, 0.5, 0.5], ["Ba", "4i", 0.1666, 0, 0.5004], ["Ba", "4i", 0.3321, 0, 0.0006], ["Fe", "4i", 0.0782, 0, 0.7452], ["Fe", "4i", 0.416, 0, 0.7546], ["Pt", "4i", 0.2522, 0, 0.2528], ["O", "2b", 0, 0.5, 0], ["O", "2c", 0, 0, 0.5], ["O", "4i", 0.1686, 0, 0.0014], ["O", "4i", 0.3373, 0, 0.5062], ["O", "8j", 0.0041, 0.2367, 0.7493], ["O", "8j", 0.164, 0.2418, 0.7481], ["O", "8j", 0.1663, 0.2491, 0.2507]], "relaxed_in": "r²SCAN", "starting_structure": "a calculated one from the Alexandria database", "slab": {"atoms": 60, "thickness_A": 16.0, "surface_cell": {"a": 5.62, "b": 8.89, "gamma": 108.4}}}, "ground_state": {"method": "r²SCAN", "program": "dft", "energy_above_hull_meV_per_atom": 74, "magnetic_order": "antiferromagnetic", "kind_of_order_is_decided_in_this_method": false}, "notes_on_the_results": {"notes": ["The slab, or the cell that it's set against, may not have kept the crystal's state of spins and orbitals. So its figures are unreliable, and none is given as a value.", "In r²SCAN+U (U = 2.5 eV on Fe) the crystal is a metal. Here it's relaxed and cut without the U, which our slabs keep only for closed shells, or for magnets with a clear gap. The slab's d or f electrons may still have settled in other orbitals than the crystal's, which isn't checked directly.", "The remaining notes are on the crystal's structure and ground state.", "The crystal's relaxation began in space group P-3m1 with 15 atoms in the primitive cell, and didn't keep that symmetry.", "Another structure of this formula, one built by analogy with a form of Ba₃Fe₂TiO₉, in space group P6_3mc, lies 71 meV per atom below the crystal.", "The magnetic order is undecided, since the lowest states are too close to rank with confidence.", "Against the structure on which the magnetic orders were first compared, the lowest one's relaxation shifts atoms by up to 0.10 Å."], "on_the_method": {"known_error": "None applies, since it gives no value."}}, "run_times": {"this_property": ["The learned potential PET-OMat, first guess at the structure, which DFT may not use (60 atoms): 7 s on 4 vCPUs (Intel Xeon).", "The learned potential PET-OMat, screening and relaxations of candidate slabs, 5 runs: from 17 s (at most 96 atoms) to 8.9 min (at most 156 atoms, 4 faces) on 16 vCPUs (AMD EPYC), summing to 21 min.", "r²SCAN relaxation in a fixed cell (120 atoms, 21 k-points, spin-polarised, cell with vacuum, 19 steps): 44 min on 32 vCPUs (Intel Xeon).", "r²SCAN relaxation in a fixed cell, 4 runs (spin-polarised, cell with vacuum): from 6.3 min (60 atoms, 49 k-points, 11 steps) to 26 min (120 atoms, 14 k-points, 10 steps) on 16 vCPUs, summing to 61 min.", "r²SCAN single point (120 atoms, 40 k-points, spin-polarised, cell with vacuum): 13 min on 32 vCPUs (Intel Xeon).", "r²SCAN single point, 8 runs (spin-polarised): from 3.9 min (60 atoms, 300 k-points) to 25 min (120 atoms, 30 k-points, cell with vacuum) on 16 vCPUs, summing to 87 min.", "Together these used 75 vCPU-hours.", "These runs were for 5 cuts of its faces together."]}}